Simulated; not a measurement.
{"formula": "La3MgPt8", "space_group": "R3m", "property": "plasma frequency and Fermi velocity", "method": {"name": "r²SCAN", "program": "The DFT code and BoltzTraP2 26.3.1", "known_error": "In our tests on 28 metals, its plasma frequencies missed the measured ones by 13% in the median and were mostly too high, most of all in the magnets Fe and FeSn, at 1.7 and 2.6 times the measured."}, "notes": ["BoltzTraP2 interpolated the bands from 98 irreducible k-points. The sums over the Fermi surface are at 300 K, without spin–orbit coupling. The plasma frequency is Drude's, unscreened. All electrons are taken to have one mean free path λ, which isn't calculated. Correlations that make electrons heavier are left out."], "values": {"plasma_frequency_eV": 3.03, "rms_fermi_velocity_1e5_m_per_s": 4.02, "resistivity_times_mean_free_path_1e-16_ohm_m2": 22.7, "lowest_plasma_frequency_eV": 2.84, "highest_plasma_frequency_eV": 3.12, "resistivity_times_mean_free_path_along_best_axis_1e-16_ohm_m2": 20.7, "resistivity_times_mean_free_path_along_worst_axis_1e-16_ohm_m2": 27.9}, "structure": {"cell": {"a": 5.478, "c": 26.811}, "sites": [["La", "3a", 0, 0, 0], ["La", "3a", 0, 0, 0.1279], ["La", "3a", 0, 0, 0.5119], ["Mg", "3a", 0, 0, 0.6368], ["Pt", "3a", 0, 0, 0.3162], ["Pt", "3a", 0, 0, 0.8168], ["Pt", "9b", 0.1675, 0.8325, 0.3991], ["Pt", "9b", 0.1673, 0.8327, 0.901]], "relaxed_in": "r²SCAN", "starting_structure": "a calculated one from the Alexandria database"}, "ground_state": {"method": "r²SCAN", "program": "dft", "energy_above_hull_meV_per_atom": 28, "magnetic_order": "none"}, "notes_on_the_results": {"notes": ["The plasma frequency is 3.12 eV in the ab plane and 2.84 along c, with a root mean square of 3.03. On their own k-mesh, these sums have 0.42 states per eV and atom at the Fermi level.", "The resistivity times λ is 20.7 × 10⁻¹⁶ Ω m² in the ab plane and 27.9 along c, with a harmonic mean of 22.7."]}, "run_times": {"this_property": ["r²SCAN single point with band energies (12 atoms, 196 k-points, bands at 48 k-points): 42 s on 4 vCPUs (AMD EPYC).", "r²SCAN single point with band energies, 2 runs (12 atoms, 196 k-points): 15 s (bands at 98 k-points) and 51 s (bands at 320 k-points) on 16 vCPUs (AMD EPYC).", "BoltzTraP2, band interpolation and Boltzmann transport, 2 runs (12 atoms, 9 bands): 2 s (48 irreducible k-points) and 3 s (98 irreducible k-points) on 4 vCPUs (AMD EPYC).", "Together these used 21 vCPU-minutes."]}}